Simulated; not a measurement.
{"molecule": "Y(NH2)(OiPr)2", "what": "The cross section and rate for the ionisation of amidodiisopropoxoyttrium by electrons, with its polarisability, in the gas", "formula": "C6H16NO2Y", "ligands": {"NH2": "amido", "OiPr": "isopropoxo"}, "about": "Each species is calculated as one molecule in vacuum, in its lowest form found. Molecules are chosen to fill series, and some have never been made.", "series": ["The ions of M(NH2)(OiPr)2, in the gas", "The ions of Y(OiPr)2X, in the gas", "The ions of Y(NH2)X2, in the gas"], "method": {"structure": "The lowest form found of the neutral, a singlet, from starts that the learned potential OrbMol-v2 proposed. It was relaxed in ωB97X-D3(BJ), in PySCF.", "cross_section": "The binary-encounter-Bethe (BEB) model of Kim and Rudd (Phys. Rev. A 50, 3954), a formula with no fitted constant, on the binding and kinetic energies of Hartree–Fock orbitals from PySCF 2.15.1. Those are in def2-TZVP. The level with the largest share (100%) of the orbital that ωB97X-D3(BJ)'s ion lacks is moved to ωB97M-V's vertical ionisation energy, as is any that lies above that, and the others keep Hartree–Fock's energies, which are often too deep. The rates depend strongly on those levels, so they're rougher than the peak. It's the total over all the ions that a collision gives, but leaves out excitation followed by autoionisation. Orbitals of like energies are listed together. Atoms beyond Ne have that basis uncontracted, and SBKJC core potentials, after Huo and Kim (Chem. Phys. Lett. 319, 576). Ionisation from those cores is left out.", "on_G₀W₀'s_levels": "The same sum, on ωB97X-D3(BJ)'s orbitals in that basis, with their binding energies from PySCF's G₀W₀ (density-fitted, by analytic continuation), and with no level moved. Each estimates a band of the photoelectron spectrum, without spin–orbit coupling, though beyond about 20 eV a real band often breaks up into satellites. Levels that DFT puts deeper than 40 eV only keep DFT's energies, and are marked so. A level's make-up is Löwdin's, in the free atoms' orbitals.", "dipole_and_polarisability": "ωB97M-V without its VV10 term, in PySCF, with all electrons in x2c-TZVPPall and diffuse functions. The polarisability is the electronic part alone, from the dipole in small static fields."}, "checks_against_measurements": ["On 1 measured peak cross section of a transition metal's compound, BEB on Hartree–Fock's levels is off by 0.30 Å² (2.0%), but that is too few to judge. BEB on G₀W₀'s levels is off by 9.7%.", "The rates, and the cross sections away from the peak, aren't checked.", "On 23 measured first photoelectron bands of transition metals' compounds (mostly closed shells), G₀W₀ is off by a mean of 0.25 eV (2.6%) and at most 0.7 eV, which passes the limit of 5% that was set beforehand. Their deeper levels aren't checked.", "On 16 measured polarisabilities (of hydrides, halides, three metallocenes and OsO4), ωB97M-V is off by a mean of 0.31 Å³ (3.6%), which passes the limit of 6% that was set beforehand, as do its trends. It had no case like this one, so this counts as unchecked."], "vertical_ionisation_energy_eV": {"ωB97M-V": 8.69, "PBE0-D3(BJ)": 8.32, "r²SCAN-D4": 7.95, "B2GP-PLYP-D3(BJ)": 8.6}, "Hartree–Fock_orbitals_[binding_eV,kinetic_eV,electrons]": [[9.7, 36.6, 2, "moved to the ionisation energy"], [11.0, 50.3, 6], [11.2, 50.5, 2], [12.9, 41.1, 2], [13.4, 35.0, 6], [13.7, 35.7, 2], [14.1, 40.0, 4], [14.4, 26.9, 4], [15.8, 34.0, 6], [16.2, 34.4, 4], [17.2, 32.3, 4], [20.9, 40.1, 4], [25.1, 35.0, 4], [27.5, 42.1, 4], [28.5, 49.2, 2], [33.0, 53.1, 2], [34.0, 53.1, 2], [34.9, 36.5, 2], [36.0, 50.6, 2], [36.9, 50.0, 2], [60.0, 24.3, 2], [305.5, 436.0, 12], [421.4, 601.9, 2], [557.8, 794.4, 4]], "BEB_cross_section_Å²": {"10 eV": 0.225, "12 eV": 0.87, "15 eV": 2.92, "20 eV": 8.3, "30 eV": 16.4, "50 eV": 23.6, "70 eV": 25.5, "100 eV": 25.2, "200 eV": 20.4, "500 eV": 12.2, "1000 eV": 7.42}, "its_peak": {"eV": 80, "Å²": 25.6}, "BEB_rate_coefficient_for_Maxwellian_electrons_m³_per_s": {"kT = 2 eV": {"value": 5.4e-16, "with_the_methods'_highest_and_lowest_ionisation_energies": [5.4e-16, 7.1e-16]}, "kT = 3 eV": {"value": 4.4e-15, "with_the_methods'_highest_and_lowest_ionisation_energies": [4.4e-15, 5.1e-15]}, "kT = 5 eV": {"value": 3e-14, "with_the_methods'_highest_and_lowest_ionisation_energies": [3e-14, 3.2e-14]}, "kT = 10 eV": {"value": 1.6e-13, "with_the_methods'_highest_and_lowest_ionisation_energies": [1.6e-13, 1.7e-13]}}, "on_G₀W₀'s_levels": {"G₀W₀_levels_[binding_eV,kinetic_eV,electrons,make-up]": [[8.8, 37.9, 2, "87% N 2p"], [9.7, 53.6, 6, "64% O 2p"], [9.9, 53.0, 2, "60% O 2p, 23% C 2p"], [11.7, 42.3, 2, "64% N 2p"], [12.6, 34.8, 8, "50% C 2p, 33% H 1s"], [13.1, 41.5, 4, "43% C 2p, 28% O 2p"], [13.7, 27.5, 4, "59% C 2p, 38% H 1s"], [14.5, 32.9, 4, "62% C 2p"], [14.9, 35.1, 2, "44% N 2p, 31% H 1s"], [15.1, 34.8, 4, "46% C 2p, 22% H 1s"], [15.8, 32.4, 4, "54% C 2p, 20% H 1s"], [18.7, 40.8, 2, "28% C 2p, 28% H 1s"], [18.9, 41.2, 2, "27% H 1s, 26% C 2s"], [22.3, 35.9, 4, "48% C 2s, 33% H 1s"], [23.9, 43.8, 4, "48% C 2s, 22% H 1s"], [24.7, 50.0, 2, "58% N 2s, 30% H 1s"], [28.9, 63.0, 4, "45% O 2s"], [31.9, 37.4, 4, "92% Y 4p"], [32.4, 40.9, 2, "75% Y 4p"], [53.0, 24.4, 2, "97% Y 4s", "DFT's"], [279.5, 435.5, 12, "99% C 1s", "DFT's"], [390.3, 601.4, 2, "100% N 1s", "DFT's"], [521.6, 793.8, 4, "100% O 1s", "DFT's"]], "BEB_cross_section_Å²": {"10 eV": 0.304, "12 eV": 1.49, "15 eV": 4.48, "20 eV": 10.9, "30 eV": 20.0, "50 eV": 27.6, "70 eV": 29.4, "100 eV": 28.8, "200 eV": 23.0, "500 eV": 13.6, "1000 eV": 8.26}, "its_peak": {"eV": 76, "Å²": 29.4}, "BEB_rate_coefficient_for_Maxwellian_electrons_m³_per_s": {"kT = 2 eV": 8.3e-16, "kT = 3 eV": 6.4e-15, "kT = 5 eV": 4e-14, "kT = 10 eV": 2e-13}, "agreement": "Its first level, at 8.79 eV, is 1% above ωB97M-V's vertical ionisation energy. Its peak is 15% above that on Hartree–Fock's levels, and its rate at kT = 3 eV is 45% above theirs."}, "in_ωB97M-V": {"dipole_moment_D": 0.39, "mean_polarisability_Å³": 20.1}, "atoms_in_ωB97X-D3(BJ)_Å": "Y 0.000 0.000 0.000; N -0.291 -1.332 -1.679; H -0.467 -2.330 -1.644; H -0.281 -1.084 -2.662; C 2.095 3.596 -0.464; C 0.588 3.342 -0.499; C -0.138 4.093 0.616; O 0.330 1.968 -0.407; H 2.326 4.667 -0.581; H 2.595 3.043 -1.275; H 2.513 3.255 0.499; H 0.201 3.710 -1.471; H 0.019 5.181 0.539; H -1.221 3.896 0.570; H 0.233 3.758 1.600; C -1.447 -0.808 3.837; C -0.085 -1.143 3.230; C 1.051 -0.431 3.965; O -0.068 -0.805 1.870; H -2.248 -1.329 3.289; H -1.501 -1.107 4.896; H -1.632 0.277 3.774; H 0.075 -2.236 3.325; H 1.082 -0.714 5.030; H 2.022 -0.688 3.512; H 0.917 0.662 3.900", "run_times": ["ωB97X-D3(BJ) relaxations of a neutral species, with its vibrations, and its single points in four functionals and with spin–orbit coupling, and its ions at that structure, its Hartree–Fock orbitals and its dipole in small fields, in PySCF (26 atoms): 1,449 s on 16 vCPUs (AMD EPYC).", "ωB97X-D3(BJ) single points of a neutral and its cation, with the neutral's Hartree–Fock orbitals and G0W0 levels, in PySCF (26 atoms): 977 s on 16 vCPUs (AMD EPYC)."]}